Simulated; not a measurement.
{"formula": "BaHgI4", "space_group": "I4_1/amd", "property": "electric field gradients and quadrupole couplings", "method": {"name": "r²SCAN+rVV10", "program": "dft", "known_error": "These runs use's own PAW data, which differ from the ground state's."}, "notes": ["The gradients are for atoms at rest. Vzz is the tensor's principal value of largest size. A coupling is the size of eQVzz/h, for the isotope's tabulated quadrupole moment Q (Stone, IAEA, INDC(NDS)-0833, 2021).", "Spin–orbit coupling is left out, which can move the gradients at and beside Hg and I. In our tests it moved some heavy elements' by next to nothing, and Bi's in Bi₂Se₃ by over half.", "We haven't compared a gradient at Hg with measurement, so the known error doesn't cover it.", "The remaining notes are on the crystal's structure and ground state.", "The gap of a halide in r²SCAN+rVV10 is typically 25 to 35% too narrow, by our tests.", "With spin–orbit coupling a gap in r²SCAN+rVV10 is usually too narrow, so it needn't be nearer the real one than the gap without."], "values": {"sites": {"Ba": {"Vzz_1e21_V_per_m2": -0.6, "asymmetry": 0.0, "isotope": "137Ba", "quadrupole_coupling_size_MHz": 3.44, "highest_NQR_line_MHz": 1.72}, "Hg": {"Vzz_1e21_V_per_m2": -9.27, "asymmetry": 0.0, "Vzz_axis": "along c", "isotope": "201Hg", "quadrupole_coupling_size_MHz": 86.7, "highest_NQR_line_MHz": 43.4}, "I": {"Vzz_1e21_V_per_m2": 42.7, "asymmetry": 0.39, "isotope": "127I", "quadrupole_coupling_size_MHz": 711, "highest_NQR_line_MHz": 207}}}, "structure": {"origin_choice": 2, "cell": {"a": 11.003, "c": 9.768}, "sites": [["Ba", "4a", 0, 0.75, 0.125], ["Hg", "4b", 0, 0.25, 0.375], ["I", "16h", 0, 0.0634, 0.1792]], "relaxed_in": "r²SCAN+rVV10", "starting_structure": "a calculated one from the Alexandria database"}, "ground_state": {"method": "r²SCAN+rVV10", "program": "dft", "energy_above_hull_meV_per_atom": 83, "magnetic_order": "none"}, "run_times": {"this_property": ["r²SCAN+rVV10 single point with electric field gradients (12 atoms, 4×4×4 k-mesh): 23 s on 4 vCPUs (Intel Xeon)."]}}